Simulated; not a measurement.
{"property": "adsorption energy", "adsorbate": "HNMe2", "adsorbate_name": "dimethylamine", "adsorbate_formula": "C2H7N", "surface": "bare Cu(100)", "series": ["Adsorption of HNMe2 on bare Cu, changing the face"], "definition": "The energy of the slab with one adsorbate, less those of the relaxed clean slab and the free adsorbate, so that a negative one means binding. It has no zero-point, thermal or spin–orbit term.", "method": "Plane-wave PAW DFT, with a dipole correction and Gaussian smearing of 0.2 eV, extrapolated to none. r²SCAN+rVV10 relaxed the slabs at a cutoff of 570 eV with a shifted 2×2 mesh, and their energies are single points with a shifted 4×4 mesh. rev-vdW-DF2 and vdW-DF2 each relaxed the lowest structure and its references again, with no search of its own (so a looser form may be lower in it) and with the slab scaled to its own lattice, at 510 eV (570 for vdW-DF2). The free adsorbate is in a box, at Γ with 0.01 eV of smearing, relaxed from a conformer that the learned potential OrbMol chose. The DFT code's cutoffs are the middle of a smooth edge, and its single points have its search for lower electronic states. The slab's runs have no spin.", "slab": "The slab was cut from the bulk crystal, with 4 atomic layers. The lowest 2 are held at the bulk's places. Its cell has 64 Cu, and one adsorbate on one side, which is 0.99 per nm².", "search": "The learned potential PET-MAD with D3 and another learned potential proposed poses from 240 starts and 48 further moves. DFT took a few steps in 10 trials, and went on to relax 5. The search was for the whole molecule, and didn't look for its reactions, whose products may lie much lower. Starts were put in contact, so a barrier may lie between the gas and a structure here.", "known_errors": "Against 16 measured energies of NH₃ and small organic molecules on Cu, Ag, Au and Pt, r²SCAN+rVV10 failed our check. It missed them by 0.22 eV on average (31% of their mean), always binding too strongly, and changes between like cases by 0.22 eV (42%). The other methods' errors in the energies were 11% in rev-vdW-DF2, 34% in vdW-DF2 and 55% in RPBE (4 cases). Against the RPA on its own structures, on Cu, Ru, Mo and TiN, r²SCAN+rVV10 bound molecules more strongly by 0.42 eV on average (44%, in 38 cases), and atoms and radicals by 0.45 eV (12%, in 17). rev-vdW-DF2 did so by 21% and 13%. In 70 random cases, two searches that were at least as thorough as this one differed by over 0.05 eV in five (by up to 1.2 eV, or about 50%), and in a sixth only one of them found a minimum with the molecule whole. So a lower structure is missed in a few per cent or more. In 25 cases, 1.3 to 2 times the area moved the energy by 0.02 eV on average (1%), and 0.19 at most. On ten metallic faces two more held layers moved CO's and O's energies by 0.06 eV on average (2%), and by 0.13 at most.", "adsorption_energy_eV": {"r²SCAN+rVV10": -1.16, "rev-vdW-DF2": -0.96, "vdW-DF2": -0.75}, "agreement": "The 3 functionals agree on the sign. They span 0.41 eV, or 35% of r²SCAN+rVV10's value.", "log10_of_the_desorption_rate_per_s": {"about": "Only an estimate, which takes the binding energy for the barrier. Its prefactor of 1e16 per second is assumed, and could be off by two or three powers of ten. Each 0.1 eV of error in the energy is about another, and r²SCAN+rVV10 mostly binds too strongly, so the true rate is probably higher, and may lie outside the range. A reaction may come first.", "150 °C": {"r²SCAN+rVV10": 2, "range_over_the_functionals": [2, 7]}, "300 °C": {"r²SCAN+rVV10": 6, "range_over_the_functionals": [6, 9]}}, "in_r²SCAN+rVV10": {"geometry": {"about": "A bond here is a distance within 0.4 Å of the sum of two covalent radii, or 0.3 Å with H.", "binding": "Its N is bonded to 1 Cu of the surface.", "bonds_to_the_surface": {"adsorbate N (which had bonds to 2 C and 1 H) to surface Cu": {"ang": [2.1], "bond_index_ICOBI": [0.19]}}, "height_of_its_lowest_N_over_the_outermost_Cu_ang": 2.26, "its_most_changed_bonds_free_and_adsorbed_ang": {"C–N": [[1.452, 1.471], [1.452, 1.471]]}, "angles_free_and_adsorbed_deg": {"at its bonded N": [[109.4, 109.4, 112.1], [108.0, 108.0, 110.9]]}, "largest_move_in_the_slab_but_for_H_ang": {"Cu": 0.17}, "shortest_distance_to_its_periodic_images_ang": 5.9}, "parts_of_the_energy_eV": {"straining_the_slab": 0.07, "straining_the_adsorbate": 0.02, "between_its_periodic_images_without_the_slab": 0.0, "joining_the_two_in_those_shapes": -1.25}, "rVV10's_term_within_the_whole_eV": -0.32, "bader_charges_e": {"net_on_the_adsorbate's_atoms": 0.06, "at_its_closest_bonds_before_and_after": {"adsorbate N (which had bonds to 2 C and 1 H)": [-1.03, -1.05], "surface Cu": [-0.02, 0.18]}}, "dipole_of_the_free_adsorbate_debye": 0.97, "work_function_clean_and_covered_eV": [4.66, 3.69], "d_band_centre_of_the_clean_site_from_the_fermi_level_eV": {"Cu": -2.5}, "other_relaxed_structures": [{"binding": "Its H is near enough to the surface's Cu for a long or partial bond.", "closest_bonds": ["adsorbate H (which had bonds to 1 C) to surface Cu, 2.10 Å"], "energy_from_the_same_zero_eV": -0.55}], "structure": {"about": "In Å, from the slab's nearest atom, with z along the outward normal.", "cell_ang": [[10.07, 0.0, 0.0], [0.0, 10.07, 0.0], [0.0, 0.0, 26.0]], "adsorbate": ["C -1.18 0.44 2.74", "N 0.00 -0.15 2.09", "C 1.24 0.30 2.74", "H -2.09 0.02 2.31", "H -1.17 0.27 3.82", "H -1.18 1.52 2.55", "H -0.07 -1.17 2.20", "H 2.09 -0.23 2.30", "H 1.22 0.12 3.82", "H 1.37 1.37 2.55"], "nearest_atoms_of_the_slab": ["Cu 0.00 0.00 0.00", "Cu 2.56 -0.02 -0.19", "Cu -2.56 -0.02 -0.19", "Cu 0.00 -2.57 -0.19", "Cu 0.00 2.54 -0.18", "Cu 2.52 2.51 -0.18", "Cu -2.52 2.51 -0.18", "Cu 2.52 -2.53 -0.18", "Cu -2.52 -2.53 -0.18", "Cu -5.03 -0.01 -0.18"]}}, "as_the_other_functionals_relaxed_it": {"rev-vdW-DF2": {"lattice_longer_by_percent": 1.3, "bond_from_its_N_to_Cu_ang": 2.12}, "vdW-DF2": {"lattice_longer_by_percent": 5.4, "bond_from_its_N_to_Cu_ang": 2.23}}, "orbital_levels_from_the_vacuum_eV": {"about": "An empty level within 1.2 eV of the vacuum is left out.", "r²SCAN+rVV10": {"free_adsorbate": {"highest_filled": -5.28}}}, "runs_below": "They are those on the slab with its adsorbate, and any that ran out of memory. The references' had like inputs, and are left out with their warnings. The first steps were stopped after six on purpose, which the DFT code can call a failure.", "run_times": ["relaxations with a learned potential, and not DFT (74 atoms): 17 s on one shared H100.", "search for poses with the learned potential PET-MAD-S 1.6.0 and D3 (74 atoms): 701 s on 16 vCPUs (Intel Xeon).", "r²SCAN+rVV10 first steps from several poses in the DFT code, 3 runs (74 atoms): 408 to 908 s each on 8 vCPUs (AMD EPYC).", "r²SCAN+rVV10 relaxation, 4 runs (74 atoms): 74 to 515 s each on 8 vCPUs (AMD EPYC).", "r²SCAN+rVV10 single point, 3 runs (74 atoms): 191 to 452 s each on 16 vCPUs (AMD EPYC).", "rev-vdW-DF2 relaxation (74 atoms): 198 s on 8 vCPUs (AMD EPYC).", "rev-vdW-DF2 single point (74 atoms): 80 s on 16 vCPUs (AMD EPYC).", "vdW-DF2 relaxation (74 atoms): 326 s on 8 vCPUs (AMD EPYC).", "vdW-DF2 single point (74 atoms): 176 s on 16 vCPUs (AMD EPYC)."]}